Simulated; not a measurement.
{"conductor": "Al3Sc (L12)", "space_group": "Pm-3m (221)", "shape": "a free-standing (100) film with both faces ending in Al", "atoms_in_the_bare_cut's_repeat": "Al23Sc7", "nominal_thickness_nm_at_r²SCAN's_lattice": 3.06, "series": ["The (100) films of Al3Sc (L12) with both faces ending in Al", "Conductors' bare films of about 3 nm in thickness"], "about": "The ballistic conductance counts the channels that are open along the current, with the atoms at rest. It's the most that this perfect periodic structure could pass, with ideal contacts, and isn't a resistivity: a real line conducts far less once it's longer than a mean free path, and roughness can scatter its surface's states most.", "method": "Plane-wave PAW DFT in VASP, in r²SCAN, PBEsol and RPBE, at 450 eV, with the datasets Al and Sc_sv, about 15 Å of vacuum and no dipole correction. The structure is r²SCAN's, and in PBEsol and RPBE it's scaled evenly to that method's own bulk volume, without being relaxed again. The self-consistent run, which gives the work function, has a Gaussian smearing of 0.06 eV, and k-points that span 60 Å or more. In its fixed potential we took the bands and their slopes at 66 k-points in r²SCAN. Our own script then continued each level linearly across its cell of that mesh, found the chemical potential at 300 K, and averaged the number of open channels over the electrons' energies. The bulk's values are calculated likewise, along the same direction. The nominal thickness is that of a layer that holds the conductor's atoms at the bulk's mean volume for an atom. The excess energy is at 0 K, over as much of the bulk crystal as its atoms make, with the rest as Al metal. That is a lower bound, as the conductor may form a richer compound before it can stand beside that element. 1 fΩ m² is 10⁻¹⁵ Ω m², and one quantum is 77.5 µS.", "structure_found_by": "It's a flat cut through the crystal. It keeps r²SCAN's bulk lattice along its plane, in the shortest repeat. PBEsol relaxed all its atoms, both as cut and from a shaken start with no symmetry. The shaken one ended no lower, to within 9 meV, so r²SCAN then relaxed the other. Longer repeats and other packings weren't searched, so it needn't be the lowest form, and a real film might reconstruct or break up. r²SCAN's relaxation has 0.1 eV of smearing, and k-points that span 40 Å or more. With those it also tried a start with parallel moments and one with mixed signs. No moment of 0.1 μB stayed that lowers the cell by 3 meV, so the final runs start with no spin.", "tests": "Our sums gave free electrons' exact conductance within 1% in one, two and three dimensions, but they can miscount at a node or a small gap, usually upwards, unless the mesh there is very fine. Several metals' bulk conductances are within about 1% of those that a second code, our DFT code, gave by another method, and CoSi's and CuAl2's within 3%. A finer mesh moved most tested bulks' by at most about 1%. In seven films, of Cu, Ru, Mo, NiAl, MoP, CoSi and NbAs, a cutoff of 600 eV, 5 Å more vacuum, denser k-points or a finer mesh for the bands moved r²SCAN's conductance by at most 1.1%, its excess energy by 0.4% and its work function by 0.03 eV (0.7%). ", "lab_check": "The conductance hasn't been checked against measurements. The work functions missed our check, on 24 clean faces of ten elements, in films of 1.5 nm or more, against Derry, Kern and Worth's recommended values (as arXiv:1902.07811 quotes them). On average r²SCAN's were 0.28 eV (5.9%) off, PBEsol's 0.20 eV (4.2%) and RPBE's 0.41 eV (8.7%), mostly too low, where our mark was 5%. Their changes between faces were 38 to 43% off, against a mark of 35%, though about 89% had the right sign.", "results": {"r²SCAN": {"ballistic_conductance_along": {"[010]": {"in_quanta_of_2e2_over_h_per_nm_of_width": 20.8, "per_area_of_the_cross_section_per_fOhm_m2": 0.525, "the_bulk's_per_fOhm_m2": 0.581, "over_the_bulk's": 0.904, "quanta_with_the_chemical_potential_shifted_by_eV": {"-0.2": 21.1, "-0.1": 20.5, "+0.1": 20.0, "+0.2": 19.0}, "conductivity_over_the_bulk's_if_all_states_had_one_lifetime": 0.871}, "[011]": {"in_quanta_of_2e2_over_h_per_nm_of_width": 20.7, "per_area_of_the_cross_section_per_fOhm_m2": 0.523, "the_bulk's_per_fOhm_m2": 0.571, "over_the_bulk's": 0.916, "quanta_with_the_chemical_potential_shifted_by_eV": {"-0.2": 21.1, "-0.1": 20.5, "+0.1": 19.6, "+0.2": 18.9}, "conductivity_over_the_bulk's_if_all_states_had_one_lifetime": 0.871}}, "density_of_states_at_the_chemical_potential_per_eV_and_atom_of_the_conductor": 0.282, "the_bulk's_density_of_states": 0.291, "work_function_eV": 4.4, "excess_energy_eV_per_atom": 0.092, "excess_energy_per_nominal_surface_J_m2": 1.32}, "PBEsol": {"lengths_scaled_by": 0.9967, "ballistic_conductance_along": {"[010]": {"in_quanta_of_2e2_over_h_per_nm_of_width": 20.5, "per_area_of_the_cross_section_per_fOhm_m2": 0.52, "the_bulk's_per_fOhm_m2": 0.584, "over_the_bulk's": 0.89, "quanta_with_the_chemical_potential_shifted_by_eV": {"-0.2": 21.0, "-0.1": 20.7, "+0.1": 19.6, "+0.2": 19.4}, "conductivity_over_the_bulk's_if_all_states_had_one_lifetime": 0.855}, "[011]": {"in_quanta_of_2e2_over_h_per_nm_of_width": 20.6, "per_area_of_the_cross_section_per_fOhm_m2": 0.521, "the_bulk's_per_fOhm_m2": 0.576, "over_the_bulk's": 0.905, "quanta_with_the_chemical_potential_shifted_by_eV": {"-0.2": 20.9, "-0.1": 20.6, "+0.1": 19.3, "+0.2": 19.3}, "conductivity_over_the_bulk's_if_all_states_had_one_lifetime": 0.855}}, "density_of_states_at_the_chemical_potential_per_eV_and_atom_of_the_conductor": 0.307, "the_bulk's_density_of_states": 0.31, "work_function_eV": 4.38, "excess_energy_eV_per_atom": 0.091, "excess_energy_per_nominal_surface_J_m2": 1.32}, "RPBE": {"lengths_scaled_by": 1.0122, "ballistic_conductance_along": {"[010]": {"in_quanta_of_2e2_over_h_per_nm_of_width": 20.7, "per_area_of_the_cross_section_per_fOhm_m2": 0.518, "the_bulk's_per_fOhm_m2": 0.574, "over_the_bulk's": 0.902, "quanta_with_the_chemical_potential_shifted_by_eV": {"-0.2": 20.9, "-0.1": 20.3, "+0.1": 19.8, "+0.2": 19.5}, "conductivity_over_the_bulk's_if_all_states_had_one_lifetime": 0.877}, "[011]": {"in_quanta_of_2e2_over_h_per_nm_of_width": 20.7, "per_area_of_the_cross_section_per_fOhm_m2": 0.516, "the_bulk's_per_fOhm_m2": 0.562, "over_the_bulk's": 0.918, "quanta_with_the_chemical_potential_shifted_by_eV": {"-0.2": 20.7, "-0.1": 20.2, "+0.1": 19.5, "+0.2": 19.4}, "conductivity_over_the_bulk's_if_all_states_had_one_lifetime": 0.877}}, "density_of_states_at_the_chemical_potential_per_eV_and_atom_of_the_conductor": 0.313, "the_bulk's_density_of_states": 0.328, "work_function_eV": 4.25, "excess_energy_eV_per_atom": 0.078, "excess_energy_per_nominal_surface_J_m2": 1.09}}, "agreement_on_the_conductance_per_area": {"[010]": {"range_across_methods_as_percent_of_their_mean": 1, "it_is": "below the bulk's in every method"}, "[011]": {"range_across_methods_as_percent_of_their_mean": 1, "it_is": "below the bulk's in every method"}}, "inside_the_film": {"about": "In r²SCAN. The shares of the conductance along [010] weigh each state by its projections on the atoms' spheres, which favour d orbitals.", "layers": 15, "spacings_of_the_top_layers_in_the_bulk_and_here_A": [[2.043, 2.066], [2.043, 2.059], [2.043, 2.049]], "percent_of_the_conductance_by_layer_from_the_top": [["Al2", 4.0], ["AlSc", 10.3], ["Al2", 2.6], ["AlSc", 10.1], ["Al2", 3.1], ["AlSc", 11.2], ["Al2", 3.1], ["AlSc", 11.2], ["Al2", 3.1], ["AlSc", 11.2], ["Al2", 3.1], ["AlSc", 10.1], ["Al2", 2.6], ["AlSc", 10.3], ["Al2", 4.0]], "surface_states": {"about": "States with over three quarters of their weight within 5 Å of the outermost atoms. We haven't tested which of them are topological.", "percent_of_the_conductance": 1, "percent_of_the_atoms_that_lie_there": 40}}, "structure_in_r²SCAN": {"repeat_A": [[4.0866, 0.0, 0.0], [0.0, 4.0866, 0.0]], "currents'_directions": {"[010]": [1.0, 0.0, 0.0], "[011]": [0.707, 0.707, 0.0]}, "atoms_A": [["Al", 2.043, 4.087, 7.459], ["Al", 0.0, 2.043, 7.459], ["Al", 2.043, 2.043, 9.494], ["Sc", 0.0, 4.087, 9.555], ["Al", 2.043, 4.087, 11.583], ["Al", 0.0, 2.043, 11.583], ["Al", 2.043, 2.043, 13.631], ["Sc", 0.0, 4.087, 13.633], ["Al", 2.043, 4.087, 15.679], ["Al", 0.0, 2.043, 15.679], ["Al", 2.043, 2.043, 17.723], ["Sc", 0.0, 4.087, 17.725], ["Al", 2.043, 4.087, 19.762], ["Al", 0.0, 2.043, 19.762], ["Al", 2.043, 2.043, 21.8], ["Sc", 0.0, 4.087, 21.8], ["Al", 2.043, 4.087, 23.838], ["Al", 0.0, 2.043, 23.838], ["Al", 2.043, 2.043, 25.877], ["Sc", 0.0, 4.087, 25.875], ["Al", 2.043, 4.087, 27.921], ["Al", 0.0, 2.043, 27.921], ["Al", 2.043, 2.043, 29.969], ["Sc", 0.0, 4.087, 29.967], ["Al", 2.043, 4.087, 32.017], ["Al", 0.0, 2.043, 32.017], ["Al", 2.043, 2.043, 34.106], ["Sc", 0.0, 4.087, 34.045], ["Al", 2.043, 4.087, 36.141], ["Al", 0.0, 2.043, 36.141]]}, "run_times": ["r²SCAN relaxation of a bulk crystal, in VASP, 3 runs (1 to 4 atoms): 12 to 28 s each on 16 vCPUs (AMD EPYC).", "r²SCAN bands of a bulk crystal, in VASP (4 atoms): 249 s on 32 vCPUs (Intel Xeon).", "PBEsol relaxation of a bulk crystal, in VASP, 4 runs (1 to 4 atoms): 6 to 19 s each on 16 vCPUs (AMD EPYC).", "PBEsol bands of a bulk crystal, in VASP (4 atoms): 132 s on 32 vCPUs (AMD EPYC).", "RPBE relaxation of a bulk crystal, in VASP, 4 runs (1 to 4 atoms): 6 to 17 s each on 16 vCPUs (AMD EPYC).", "RPBE bands of a bulk crystal, in VASP (4 atoms): 50 s on 32 vCPUs (AMD EPYC).", "PBEsol relaxation of a film, in VASP, 2 runs (30 atoms): 207 to 755 s each on 32 vCPUs (AMD EPYC, Intel Xeon).", "r²SCAN relaxation of a film, in VASP (30 atoms): 841 s on 32 vCPUs (AMD EPYC).", "r²SCAN single point of a film, in VASP, 2 runs (30 atoms): 652 to 1,072 s each on 32 vCPUs (AMD EPYC).", "r²SCAN bands of a film, in VASP (30 atoms): 2,745 s on 32 vCPUs (AMD EPYC).", "r²SCAN single point of a bulk crystal, in VASP, 2 runs (1 to 4 atoms): 20 to 131 s each on 16 vCPUs (AMD EPYC).", "PBEsol bands of a film, in VASP (30 atoms): 829 s on 32 vCPUs (Intel Xeon).", "PBEsol single point of a bulk crystal, in VASP, 2 runs (1 to 4 atoms): 5 to 25 s each on 16 vCPUs (AMD EPYC).", "RPBE bands of a film, in VASP (30 atoms): 1,314 s on 32 vCPUs (AMD EPYC).", "RPBE single point of a bulk crystal, in VASP, 2 runs (1 to 4 atoms): 37 to 124 s each on 16 vCPUs (AMD EPYC)."]}